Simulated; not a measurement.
{"formula": "MgV4O10", "space_group": "Pm", "property": "altermagnetism and spin splitting", "method": {"name": "r²SCAN+U (U = 1 eV on V)", "program": "dft", "known_error": "Its classing of a given order agreed with a second analysis for all 137 antiferromagnets in our tests, so it is as sure as the calculated order and structure."}, "notes": ["These values belong to the calculated collinear order, which may well not be the real one, and another order would have others.", "The remaining notes are on the crystal's structure and ground state.", "r²SCAN+U can choose the wrong magnetic order, or give one to a crystal that really has none.", "A U can give moments to a compound with one d electron that really has none, as it does the metal SrVO₃, and VO₂, whose ions really pair."], "structure": {"cell": {"a": 6.23, "b": 3.655, "c": 7.744, "beta": 91.2}, "sites": [["Mg", "1a", 0, 0, 0], ["V", "1a", 0.1381, 0, 0.3646], ["V", "1a", 0.5628, 0, 0.1705], ["V", "1b", 0.0876, 0.5, 0.6712], ["V", "1b", 0.5373, 0.5, 0.5089], ["O", "1a", 0.0879, 0, 0.6105], ["O", "1a", 0.2874, 0, 0.1353], ["O", "1a", 0.4917, 0, 0.4409], ["O", "1a", 0.6699, 0, 0.9809], ["O", "1a", 0.9048, 0, 0.2538], ["O", "1b", 0.0352, 0.5, 0.8873], ["O", "1b", 0.196, 0.5, 0.4131], ["O", "1b", 0.3989, 0.5, 0.694], ["O", "1b", 0.5856, 0.5, 0.2411], ["O", "1b", 0.7898, 0.5, 0.5773]], "relaxed_in": "r²SCAN+U (U = 1 eV on V)", "starting_structure": "a calculated one from the Materials Project"}, "values": {"is_altermagnet": false, "largest_spin_moment_within_a_sphere_μB": 0.68}, "ground_state": {"method": "r²SCAN+U", "program": "dft", "energy_above_hull_meV_per_atom": 60, "magnetic_order": "antiferromagnetic"}, "notes_on_the_results": {"notes": ["In the calculated order, spins are opposed in half of the V1–V3 pairs at 3.02 Å and in all of the V1–V1 pairs at 3.65 Å. An element's sites are numbered as they come in the structure. The real crystal's pattern can be another.", "It isn't an altermagnet, since a translation takes one spin's atoms to the other's, which makes the two spins' bands the same at every k-point. None of the orders that were searched is one.", "The remaining notes are on the crystal's structure and ground state.", "Another structure of this formula, one from the Materials Project in space group P-1, lies 40 meV per atom below the crystal."]}}